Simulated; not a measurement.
{"formula": "Na2OsF6", "space_group": "P-31m", "property": "relaxed structure and formation energy", "method": {"name": "r²SCAN", "program": "dft", "known_error": "On oxides and halides in our tests, it missed measured formation enthalpies by 0.07 eV per atom and volumes by 1% on average. Its competing phases and elements may have used any of our builds. Put on one zero, their energies agreed within 0.13 meV per atom in nine of ten, but about one magnetic run in fifty ended in another state."}, "notes": ["A learned potential took the relaxation's first steps, and DFT finished it. No distortion of lower symmetry was looked for, except any that an order of spins or orbitals brings, so the crystal may be unstable against one.", "The values with spin–orbit coupling rest on a further run, with no atom moved and the spins started along c. All the others leave it out.", "The hull is built from a list of measured and predicted phases of these elements, in the same method. Most of those were relaxed by a learned potential and then loosely by DFT, which in a few left the potential's cell as it was.", "In our tests the cohesive energies of 22 transition metals missed by 0.4 eV per atom on average, and a compound carries its elements' errors in proportion.", "The formation energy is relative to bcc Na, hcp Os and F₂ molecules.", "Our list of phases has no other structure of this formula, so none was compared.", "Its gap is called direct or indirect in the zone of the magnetic cell, which is twice as large as the crystal's primitive cell and folds its bands.", "With spin–orbit coupling a gap in r²SCAN is usually too narrow, so it needn't be nearer the real one than the gap without.", "The magnetic orders were compared without spin–orbit coupling, which is strong on Os, and can change which is lowest.", "r²SCAN can choose the wrong magnetic order, or give one to a crystal that really has none."], "caution": "Some of these results are doubtful; see the notes after them.", "values": {"formation_energy_eV_per_atom": -2.431, "energy_above_hull_meV_per_atom": 30, "cohesive_energy_eV_per_atom": 4.16, "band_gap_eV": 0.71, "gap_is_direct": true, "least_direct_gap_eV": 0.71, "density_g_per_cm3": 4.92, "volume_Å3_per_atom": 13.12, "magnetic_order": "antiferromagnetic", "kind_of_order_is_decided_in_this_method": false, "net_moment_μB_per_formula_unit": 0.0, "formation_energy_with_spin_orbit_eV_per_atom": -2.437, "band_gap_with_spin_orbit_eV": 0.4, "dimensions_of_bonding": 3, "is_polar": false, "nearest_neighbours_Å": {"Os–F": 1.95, "Na–F": 2.28}, "neighbours": {"Na": "6 F at 2.28 Å [NaF₆ octahedron, angles 80 to 95°]", "Os": "6 F at 1.95 Å [OsF₆ octahedron, angles 86 to 94°]", "F": "1 Os at 1.95 Å and 2 Na at 2.28 Å"}, "shortest_distances_of_other_pairs_Å": {"Na–Na": 3.18, "Na–Os": 3.89}, "lowest_mixture_of_other_formulas": [{"formula": "NaOsF6", "space_group": "R-3", "share_of_atoms": 0.711, "formation_energy_eV_per_atom": -2.353, "structure_is_by_analogy": true}, {"formula": "NaF", "space_group": "Fm-3m", "share_of_atoms": 0.267, "formation_energy_eV_per_atom": -2.951, "structure_is_from": "the Materials Project"}, {"formula": "Os", "share_of_atoms": 0.022}], "energy_above_that_mixture_meV_per_atom": 30}, "structure": {"cell": {"a": 5.508, "c": 4.494}, "sites": [["Na", "2c", "1/3", "2/3", 0], ["Os", "1b", 0, 0, 0.5], ["F", "6k", 0.3001, 0, 0.2682]], "relaxed_in": "r²SCAN", "before_relaxation": {"source": "a calculated one, made by putting other elements into a structure from the Materials Project or the Crystallography Open Database and relaxing it with the learned potential PET-OMat", "space_group": "P-31m", "cell": {"a": 5.551, "c": 4.714}, "sites": [["Na", "2c", "1/3", "2/3", 0], ["Os", "1b", 0, 0, 0.5], ["F", "6k", 0.2948, 0, 0.2633]]}}, "notes_on_the_results": {"notes": ["The lowest orders that were compared lie within 1 meV per magnetic atom of each other, so in this method the crystal would order only below about 10 K, if at all, unless other pairs of spins couple more strongly.", "Through its 6 F, Na shares edges with 3 Na, and corners with 6 Os. Through its 6 F, Os shares corners with 12 Na.", "The magnetic order is undecided, since the lowest states are too close to rank with confidence.", "The gap depends on the order: in r²SCAN and on the same k-points, another state, with a net moment of 2.0 μB per formula unit, has a gap that is 0.09 eV narrower.", "Without a U, the gap in r²SCAN of a compound with moments on an open d shell can be several times too narrow.", "By the formula's charges, its Os has four 5d electrons, and in an octahedron spin–orbit coupling usually leaves such an ion with no moment (J = 0). So the real crystal may well have no moments on Os, and no order of them. In our tests K₂OsBr₆ and Ba₂YIrO₆ kept their moments even with the coupling, though both are really non-magnetic (Warzanowski et al., doi:10.1103/PhysRevB.108.125120, 2023; and Hammerath et al., arXiv:1707.06027, 2017)."]}, "run_times": {"relaxation_and_ground_state": ["r²SCAN single point, 9 runs: from 3 s (9 atoms, 150 k-points, light settings) to 29 s (9 atoms, 384 k-points, spin-polarised) on 4 vCPUs, summing to 1.8 min.", "r²SCAN single point, 4 runs (spin-polarised): from 7 s to 9 s (both of those: 18 atoms, 96 k-points, light settings) on 16 vCPUs (AMD EPYC), summing to 32 s.", "r²SCAN relaxation (9 atoms, 162 k-points, spin-polarised, 7 steps): 5 s on 16 vCPUs (AMD EPYC).", "r²SCAN single point with band energies, 2 runs (18 atoms, spin-polarised): 22 s (45 k-points, bands at 12 k-points) and 81 s (192 k-points, bands at 173 k-points) on 4 vCPUs (Intel Xeon 6975P-C).", "r²SCAN single point with band energies (18 atoms, 192 k-points, bands at 68 k-points, spin-polarised): 10 s on 16 vCPUs (AMD EPYC).", "r²SCAN+SOC single point with band energies, 2 runs (18 atoms, 45 k-points): 59 s (bands at 12 k-points) and 3.4 min (with a search for the band edges over many further k-points) on 16 vCPUs.", "Together these used 97 vCPU-minutes."]}}